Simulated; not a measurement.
{"formula": "Ni3Mn2Ti(PO4)6", "space_group": "P1", "property": "electric field gradients and quadrupole couplings", "method": {"name": "r²SCAN+U (U = 2.4 eV on Ni, 1.7 eV on Mn and 1.4 eV on Ti)", "program": "our DFT code", "known_error": "In our tests on 74 crystals, none a known magnet or with a U, 83 quadrupole couplings lay typically 10% from the measured ones, but small ones can be far off, and in four salts with nearly degenerate d orbitals Fe's Mössbauer splittings were mostly 1.6 to 3 times too large."}, "notes": ["The gradients are for atoms at rest. Vzz is the tensor's principal value of largest size. A coupling is the size of eQVzz/h, for the isotope's tabulated quadrupole moment Q (Stone, IAEA, INDC(NDS)-0833, 2021). A site's number counts its element's sites in the structure's order.", "The gradients are those of the magnetic state, whose order, uneven filling of the orbitals or slight distortion can give a site a gradient or an asymmetry that the structure's symmetry forbids. Where it makes a site's atoms differ, the largest is given. An NQR line leaves out the hyperfine field of that order, which would split it.", "The remaining notes are on the crystal's structure and ground state.", "In our tests on oxides, the gap in r²SCAN with a U missed measured ones by 0.5 eV on average, and was about as often too wide as too narrow.", "r²SCAN+U can choose the wrong magnetic order, or give one to a crystal that really has none.", "With a U, an order of the d orbitals can distort a crystal far more than it really does."], "caution": "Some of these results are doubtful; see the notes after them.", "structure": {"cell": {"a": 8.159, "b": 8.161, "c": 8.5, "alpha": 117.2, "beta": 93.68, "gamma": 116.77}, "sites": [["Ni", "1a", 0, 0, 0], ["Ni", "1a", 0.2202, 0.572, 0.8098], ["Ni", "1a", 0.7233, 0.579, 0.311], ["Mn", "1a", 0.36, 0.2917, 0.6643], ["Mn", "1a", 0.8615, 0.2931, 0.1561], ["Ti", "1a", 0.5038, 0.9959, 0.4972], ["P", "1a", 0.112, 0.8038, 0.612], ["P", "1a", 0.3062, 0.4942, 0.1263], ["P", "1a", 0.4255, 0.076, 0.1828], ["P", "1a", 0.6133, 0.7727, 0.7024], ["P", "1a", 0.817, 0.4901, 0.9027], ["P", "1a", 0.9093, 0.0825, 0.4043], ["O", "1a", 0.0184, 0.9208, 0.7361], ["O", "1a", 0.0918, 0.3251, 0.0869], ["O", "1a", 0.1048, 0.2456, 0.5742], ["O", "1a", 0.1986, 0.7265, 0.6979], ["O", "1a", 0.2737, 0.0931, 0.0857], ["O", "1a", 0.2793, 0.9976, 0.6031], ["O", "1a", 0.331, 0.4612, 0.9401], ["O", "1a", 0.3475, 0.7233, 0.2684], ["O", "1a", 0.3985, 0.8614, 0.0455], ["O", "1a", 0.4029, 0.1074, 0.3726], ["O", "1a", 0.4438, 0.4648, 0.226], ["O", "1a", 0.4453, 0.5762, 0.6963], ["O", "1a", 0.5365, 0.8649, 0.6159], ["O", "1a", 0.6111, 0.317, 0.73], ["O", "1a", 0.6371, 0.2624, 0.2355], ["O", "1a", 0.7139, 0.6714, 0.5776], ["O", "1a", 0.7443, 0.1104, 0.4694], ["O", "1a", 0.7467, 0.9603, 0.9011], ["O", "1a", 0.7784, 0.4295, 0.0535], ["O", "1a", 0.8543, 0.8536, 0.3256], ["O", "1a", 0.857, 0.7118, 0.9672], ["O", "1a", 0.9345, 0.149, 0.259], ["O", "1a", 0.9656, 0.4429, 0.8378], ["O", "1a", 0.9762, 0.6232, 0.4103]], "relaxed_in": "r²SCAN+U (U = 2.4 eV on Ni, 1.7 eV on Mn and 1.4 eV on Ti)", "starting_structure": "a calculated one from the Materials Project"}, "values": {"sites": {"Ni1": {"Vzz_1e21_V_per_m2": 3.9, "asymmetry": 0.49, "isotope": "61Ni", "quadrupole_coupling_size_MHz": 15.3, "highest_NQR_line_MHz": 7.94}, "Ni2": {"Vzz_1e21_V_per_m2": 1.83, "asymmetry": 0.55, "isotope": "61Ni", "quadrupole_coupling_size_MHz": 7.17, "highest_NQR_line_MHz": 3.76}, "Ni3": {"Vzz_1e21_V_per_m2": 3.64, "asymmetry": 0.49, "isotope": "61Ni", "quadrupole_coupling_size_MHz": 14.2, "highest_NQR_line_MHz": 7.4}, "Mn1": {"Vzz_1e21_V_per_m2": 3.25, "asymmetry": 0.69, "Vzz_axis": "at 59° to its shortest bond (to O)", "isotope": "55Mn", "quadrupole_coupling_size_MHz": 25.9, "highest_NQR_line_MHz": 7.22}, "Mn2": {"Vzz_1e21_V_per_m2": -4.23, "asymmetry": 0.83, "Vzz_axis": "at 73° to its shortest bond (to O)", "isotope": "55Mn", "quadrupole_coupling_size_MHz": 33.8, "highest_NQR_line_MHz": 9.18}, "Ti": {"Vzz_1e21_V_per_m2": 2.53, "asymmetry": 0.96, "isotope": "49Ti", "quadrupole_coupling_size_MHz": 15.1, "highest_NQR_line_MHz": 2.92}, "P1": {"Vzz_1e21_V_per_m2": 4.03, "asymmetry": 0.64}, "P2": {"Vzz_1e21_V_per_m2": -2.14, "asymmetry": 0.97}, "P3": {"Vzz_1e21_V_per_m2": -2.3, "asymmetry": 0.44}, "P4": {"Vzz_1e21_V_per_m2": -2.55, "asymmetry": 0.54}, "P5": {"Vzz_1e21_V_per_m2": 4.38, "asymmetry": 0.89}, "P6": {"Vzz_1e21_V_per_m2": -3.42, "asymmetry": 0.47}, "O1": {"Vzz_1e21_V_per_m2": -11.5, "asymmetry": 0.27, "isotope": "17O", "quadrupole_coupling_size_MHz": 7.13, "highest_NQR_line_MHz": 2.11}, "O2": {"Vzz_1e21_V_per_m2": 10.4, "asymmetry": 0.79, "isotope": "17O", "quadrupole_coupling_size_MHz": 6.47, "highest_NQR_line_MHz": 1.77}, "O3": {"Vzz_1e21_V_per_m2": 10.9, "asymmetry": 0.78, "isotope": "17O", "quadrupole_coupling_size_MHz": 6.75, "highest_NQR_line_MHz": 1.85}, "O4": {"Vzz_1e21_V_per_m2": 9.93, "asymmetry": 0.14, "isotope": "17O", "quadrupole_coupling_size_MHz": 6.15, "highest_NQR_line_MHz": 1.84}, "O5": {"Vzz_1e21_V_per_m2": -11.5, "asymmetry": 0.26, "isotope": "17O", "quadrupole_coupling_size_MHz": 7.12, "highest_NQR_line_MHz": 2.11}, "O6": {"Vzz_1e21_V_per_m2": 10.1, "asymmetry": 0.97, "isotope": "17O", "quadrupole_coupling_size_MHz": 6.24, "highest_NQR_line_MHz": 1.66}, "O7": {"Vzz_1e21_V_per_m2": 9.63, "asymmetry": 0.47, "isotope": "17O", "quadrupole_coupling_size_MHz": 5.96, "highest_NQR_line_MHz": 1.72}, "O8": {"Vzz_1e21_V_per_m2": 9.84, "asymmetry": 0.31, "isotope": "17O", "quadrupole_coupling_size_MHz": 6.09, "highest_NQR_line_MHz": 1.79}, "O9": {"Vzz_1e21_V_per_m2": -8.45, "asymmetry": 0.82, "isotope": "17O", "quadrupole_coupling_size_MHz": 5.23, "highest_NQR_line_MHz": 1.42}, "O10": {"Vzz_1e21_V_per_m2": 9.22, "asymmetry": 0.62, "isotope": "17O", "quadrupole_coupling_size_MHz": 5.71, "highest_NQR_line_MHz": 1.61}, "O11": {"Vzz_1e21_V_per_m2": -10.1, "asymmetry": 0.42, "isotope": "17O", "quadrupole_coupling_size_MHz": 6.24, "highest_NQR_line_MHz": 1.81}, "O12": {"Vzz_1e21_V_per_m2": 10.3, "asymmetry": 0.72, "isotope": "17O", "quadrupole_coupling_size_MHz": 6.38, "highest_NQR_line_MHz": 1.77}, "O13": {"Vzz_1e21_V_per_m2": 9.71, "asymmetry": 0.04, "isotope": "17O", "quadrupole_coupling_size_MHz": 6.01, "highest_NQR_line_MHz": 1.8}, "O14": {"Vzz_1e21_V_per_m2": -10.5, "asymmetry": 0.97, "isotope": "17O", "quadrupole_coupling_size_MHz": 6.49, "highest_NQR_line_MHz": 1.73}, "O15": {"Vzz_1e21_V_per_m2": 9.68, "asymmetry": 0.87, "isotope": "17O", "quadrupole_coupling_size_MHz": 5.99, "highest_NQR_line_MHz": 1.62}, "O16": {"Vzz_1e21_V_per_m2": -11.1, "asymmetry": 0.3, "isotope": "17O", "quadrupole_coupling_size_MHz": 6.85, "highest_NQR_line_MHz": 2.02}, "O17": {"Vzz_1e21_V_per_m2": 9.59, "asymmetry": 0.06, "isotope": "17O", "quadrupole_coupling_size_MHz": 5.94, "highest_NQR_line_MHz": 1.78}, "O18": {"Vzz_1e21_V_per_m2": 9.35, "asymmetry": 0.68, "isotope": "17O", "quadrupole_coupling_size_MHz": 5.79, "highest_NQR_line_MHz": 1.61}, "O19": {"Vzz_1e21_V_per_m2": 10.2, "asymmetry": 0.83, "isotope": "17O", "quadrupole_coupling_size_MHz": 6.31, "highest_NQR_line_MHz": 1.72}, "O20": {"Vzz_1e21_V_per_m2": 10.4, "asymmetry": 0.2, "isotope": "17O", "quadrupole_coupling_size_MHz": 6.45, "highest_NQR_line_MHz": 1.92}, "O21": {"Vzz_1e21_V_per_m2": 10.3, "asymmetry": 0.13, "isotope": "17O", "quadrupole_coupling_size_MHz": 6.4, "highest_NQR_line_MHz": 1.91}, "O22": {"Vzz_1e21_V_per_m2": 10.6, "asymmetry": 0.74, "isotope": "17O", "quadrupole_coupling_size_MHz": 6.56, "highest_NQR_line_MHz": 1.81}, "O23": {"Vzz_1e21_V_per_m2": 9.51, "asymmetry": 0.24, "isotope": "17O", "quadrupole_coupling_size_MHz": 5.89, "highest_NQR_line_MHz": 1.75}, "O24": {"Vzz_1e21_V_per_m2": 9.25, "asymmetry": 0.75, "isotope": "17O", "quadrupole_coupling_size_MHz": 5.73, "highest_NQR_line_MHz": 1.58}}}, "ground_state": {"method": "r²SCAN+U", "program": "our DFT code", "energy_above_hull_meV_per_atom": 121, "magnetic_order": "antiferromagnetic"}, "notes_on_the_results": {"notes": ["By Löwdin's projections, Mn1's d orbitals hold 4.94 electrons, and dxy + dx²−y² − (dxz + dyz)/2 − dz² is +0.21, with z along the axis of Vzz; Mn2's d orbitals hold 4.93 electrons, and dxy + dx²−y² − (dxz + dyz)/2 − dz² is −0.37, with z along the axis of Vzz. These counts move charge from anions to cations, so they compare only between sites with like neighbours, and to about 0.03 electron. A positive imbalance makes Vzz more positive, but uneven p orbitals, which aren't counted, often outweigh it.", "The gradient at Ni1, Ni2 and Ni3 is less sure than the known error says. In our repeats of gradients over 0.3 × 10²¹ V/m² that passed our other checks, our DFT code's and VASP's sizes differed by over a quarter at 17 of 48 sites of Ni and 12 of 44 of Ir, against 4% of all others.", "Where the asymmetry is near 1, Vzz's sign and axis say little.", "The remaining notes are on the crystal's structure and ground state.", "The crystal's relaxation began in space group R3 with 36 atoms in the primitive cell, and didn't keep that symmetry.", "The electrons with a U may settle in several states, and this is the lowest that a search found in this cell."]}, "run_times": {"this_property": ["Our DFT code, r²SCAN+U single point with electric field gradients (72 atoms, 72 k-points, spin-polarised): 21 min on 16 vCPUs (Intel Xeon).", "Our DFT code, r²SCAN+U single point (72 atoms, 72 k-points, spin-polarised): 12 min on 32 vCPUs (AMD EPYC).", "Together these used 12 vCPU-hours."]}}